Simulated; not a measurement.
{"formula": "SrVF6", "space_group": "P-1", "property": "electronic permittivity and Born charges", "method": {"name": "HSE06 perturbation theory, with the ions held, on the structure from r²SCAN+U (U = 1 eV on V), in its magnetic order", "program": "dft", "known_error": "In our tests of HSE06 on 15 magnetic insulators, beside four in which it gave no value or didn't finish, the electronic permittivity was typically 6% from the measured one, and no crystal's mean error was much over 10%, except in two compounds of Eu, whose values were 20 and 51% too high."}, "notes": ["The indices and the reflectance, at normal incidence, hold well below the gap and above the vibrations, and the polarisability is by Clausius and Mossotti's relation. A single permittivity is a mean over directions, and the single index and the reflectance follow from the mean electronic permittivity. The principal indices are listed lowest first, and the birefringence is their spread.", "Tensors have x along a and y in the plane of a and b, and a Born tensor is that of the atom at its site's listed position, with a row for each direction of the field. An element's sites are numbered in the structure's order.", "The structure's stability wasn't tested in HSE06.", "The remaining notes are on the crystal's structure and ground state.", "In our tests on five chlorides and bromides, the gap in r²SCAN with a U was up to 1.5 eV too narrow. We have tested no fluoride, whose gap may be several eV too narrow.", "r²SCAN+U can choose the wrong magnetic order, or give one to a crystal that really has none.", "A U can give moments to a compound with one d electron that really has none, as it does the metal SrVO₃, and VO₂, whose ions really pair.", "With a U, an order of the d orbitals can distort a crystal far more than it really does."], "caution": "Some of these results are doubtful; see the notes after them.", "structure": {"cell": {"a": 4.626, "b": 4.646, "c": 4.819, "alpha": 98.12, "beta": 98.09, "gamma": 98.47}, "sites": [["Sr", "1a", 0, 0, 0], ["V", "1h", 0.5, 0.5, 0.5], ["F", "2i", 0.1886, 0.2582, 0.5767], ["F", "2i", 0.2504, 0.5717, 0.1878], ["F", "2i", 0.4251, 0.8165, 0.747]], "relaxed_in": "r²SCAN+U (U = 1 eV on V)", "starting_structure": "a calculated one, made by putting other elements into a structure from the Materials Project or the Crystallography Open Database and relaxing it with the learned potential PET-OMat"}, "values": {"electronic_permittivity": 2.5, "refractive_index": 1.58, "principal_refractive_indices": [1.561, 1.574, 1.61], "birefringence": 0.049, "reflectance_below_the_gap": 0.051, "electronic_polarisability_Å3_per_formula_unit": 7.97, "electronic_permittivity_tensor": [[2.5, 0.06, 0.03], [0.06, 2.49, 0.04], [0.03, 0.04, 2.51]], "born_charges_e": [{"site": "Sr", "mean": 2.69, "tensor": [[2.71, 0.07, -0.02], [-0.03, 2.71, 0.07], [0.07, 0, 2.66]]}, {"site": "V", "mean": 4.35, "tensor": [[4.4, 0.32, 0.13], [0.44, 4.33, 0.1], [0.02, 0.17, 4.32]]}, {"site": "F1", "mean": -1.18, "tensor": [[-1.4, -0.73, 0.19], [-0.71, -1.3, 0.2], [0.21, 0.19, -0.83]]}, {"site": "F2", "mean": -1.17, "tensor": [[-1.1, 0.23, -0.58], [0.2, -0.96, 0.32], [-0.6, 0.29, -1.46]]}, {"site": "F3", "mean": -1.17, "tensor": [[-1.05, 0.31, 0.33], [0.3, -1.26, -0.6], [0.34, -0.57, -1.2]]}]}, "ground_state": {"method": "r²SCAN+U", "program": "dft", "energy_above_hull_meV_per_atom": 0, "magnetic_order": "ferromagnetic", "kind_of_order_is_decided_in_this_method": false}, "notes_on_the_results": {"notes": ["Where the gap without exact exchange is narrow or closed, as it is here, HSE06's electronic permittivity can be far off.", "The remaining notes are on the crystal's structure and ground state.", "The crystal's relaxation moved far from the starting structure.", "The crystal's relaxation began in space group R-3 with 8 atoms in the primitive cell, and didn't keep that symmetry.", "The magnetic order is undecided, since the lowest states are too close to rank with confidence.", "The gap depends on the order: in r²SCAN+U and on the same k-points, another state, with opposed spins and no net moment, has a gap that is 0.11 eV wider."]}, "run_times": {"this_property": ["HSE06 single point (8 atoms, 96 k-points, spin-polarised): 5.4 min on 16 vCPUs (AMD EPYC).", "HSE06 DFPT permittivity and Born charges with their ground state (8 atoms, 96 k-points, further k-points of its own for the field's response, spin-polarised): 4.6 min on 16 vCPUs (AMD EPYC).", "Together these used 2.7 vCPU-hours."]}}